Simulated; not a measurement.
{"formula": "BaAu3In4", "space_group": "P4/mmm", "property": "orbital make-up of the electronic states", "method": {"name": "r²SCAN, with Löwdin's projections of the states", "program": "our DFT code", "known_error": "In our tests on 61 crystals, our DFT code and VASP agreed within 0.05 eV on a centre and 1 point on a share nine times in ten, but another choice of orbitals often changes a share by 10 to 60% of itself, and typically moves a centre by 0.1 eV, or by 0.3 for an early metal's d and 0.7 for a metal's p."}, "notes": ["Our DFT code projects the states on free atoms' orbitals, made orthogonal by Löwdin's method, and our own script averages over energy, so counts and shares are approximate.", "A shell's centre is the mean energy of the middle 80% of its filled states, over all its element's atoms, and its marks are the means around their 10% and 90% points. Its count includes its share of the bonds, so a formally empty shell has one too.", "Energies are from the Fermi level, and states are counted down to −12 eV, or −17 for Ba 5p, In 5s and In 5p. A shell may have gaps between its marks, so its centre is a mean and needn't be a level. Weight in a distant band can pull a mark far out, and the centre too.", "Densities of states are of both spins, and are converged to about 5%, except beside narrow peaks and in dips. Those at the Fermi level are averaged over about 0.1 eV, so beside a steep edge they take in its tail.", "The rest of the states lies in shells that aren't named, such as most elements' outer s, or in no orbital, as between the atoms. Most metals' empty p shells aren't projected on, so their neighbours' counts and shares take in part of that weight.", "The empty d shell of Ba is projected on for the shares, and not for the counts.", "The d shell of Ba is wide enough to take in part of the neighbours' states, so its weight at the Fermi level can be too high.", "These states are calculated without spin–orbit coupling, which would split Au 5d, Ba 5p and In 5p."], "structure": {"cell": {"a": 4.665, "c": 9.276}, "sites": [["Ba", "1a", 0, 0, 0], ["Au", "1b", 0, 0, 0.5], ["Au", "2h", 0.5, 0.5, 0.1503], ["In", "4i", 0, 0.5, 0.3245]], "relaxed_in": "r²SCAN", "starting_structure": "a calculated one from the Alexandria database"}, "values": {"filled_shells": {"Ba 5p": {"electrons_per_atom": 6.0, "centre_eV": -13.75, "lower_mark_eV": -13.9, "upper_mark_eV": -13.4}, "Au 5d": {"electrons_per_atom": 9.6, "centre_eV": -4.86, "lower_mark_eV": -5.9, "upper_mark_eV": -3.7}, "In 5s": {"electrons_per_atom": 1.3, "centre_eV": -5.36, "lower_mark_eV": -8.5, "upper_mark_eV": -1.2}, "In 5p": {"electrons_per_atom": 2.1, "centre_eV": -3.32, "lower_mark_eV": -7.5, "upper_mark_eV": -0.5}}, "states_at_the_fermi_level_per_eV_per_atom": 0.38, "mean_states_per_eV_per_atom_in_ranges_from_the_fermi_level": {"−1.5 to 0 eV": 0.43, "−0.3 to 0 eV": 0.39, "0 to 0.3 eV": 0.4, "0 to 1.5 eV": 0.34}, "shares_at_the_fermi_level_percent": {"In 5p": 55, "Ba 5d": 14, "In 5s": 9, "Au 5d": 7, "the rest": 15}, "states_at_the_fermi_level_per_eV_per_atom_of_its_element": {"Ba 5d": 0.43, "Au 5d": 0.074, "In 5s": 0.067, "In 5p": 0.42}}, "ground_state": {"method": "r²SCAN", "program": "our DFT code", "energy_above_hull_meV_per_atom": 0, "magnetic_order": "none"}, "notes_on_the_results": {"notes": ["Within 1.5 eV of the Fermi level the density of states, per eV and atom and averaged over about 0.1 eV, is highest (0.52) at −1.05 eV. Within 1.5 eV of the Fermi level it is lowest (0.25) at the upper end of that range."]}, "run_times": {"this_property": ["Our DFT code, r²SCAN single point with density of states, 2 runs (8 atoms, 256 k-points, 1,372-point k-mesh for the density of states): 17 to 18 s each on 16 vCPUs (AMD EPYC).", "Of these, the runs added for the analysis of the shells (methods run: r²SCAN) used 4.5 vCPU-minutes.", "Of these, the runs added for the analysis of the Fermi level (methods run: r²SCAN) used 4.8 vCPU-minutes.", "A calculation may also rest on runs that weren't added for it."]}}